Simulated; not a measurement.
{"formula": "Pu(SO4)2", "space_group": "R3", "property": "Bader charges", "method": {"name": "r²SCAN+U (U = 1 eV on Pu), with Bader's analysis of the density", "program": "our DFT code", "known_error": "In our tests on over 100 crystals, our DFT code's and VASP's mean charges of an element differed by 0.01 e in the median, and by about 0.3 e at most, in perchlorates, where our DFT code's match a calculation with all the electrons."}, "notes": ["A Bader charge is not an oxidation state: in a salt it's usually smaller, and in an alloy it also counts how the atoms share the space.", "Our own script averages the atoms' charges, and gives any maximum of the density on a bond between two like atoms of a non-metal or metalloid to those atoms.", "The values leave out spin–orbit coupling.", "The remaining notes are on the crystal's structure and ground state.", "r²SCAN+U can choose the wrong magnetic order, or give one to a crystal that really has none."], "caution": "The crystal's structure or ground state is in some doubt; see the notes after the results.", "values": {"mean_charges_e": {"Pu": 2.69, "S": 4.07, "O": -1.35}, "mean_basin_volumes_Å3": {"Pu": 16.7, "S": 3.6, "O": 16.9}}, "structure": {"cell": {"a": 8.422, "c": 26.446}, "sites": [["Pu", "3a", 0, 0, 0], ["Pu", "3a", 0, 0, 0.1937], ["Pu", "3a", 0, 0, 0.4897], ["S", "9b", 0.0047, 0.2962, 0.0973], ["S", "9b", 0.047, 0.6632, 0.2574], ["O", "9b", 0.0559, 0.2219, 0.4312], ["O", "9b", 0.0653, 0.8377, 0.5447], ["O", "9b", 0.08, 0.2441, 0.1431], ["O", "9b", 0.0681, 0.2351, 0.052], ["O", "9b", 0.1147, 0.2598, 0.766], ["O", "9b", 0.1439, 0.7254, 0.9043], ["O", "9b", 0.1744, 0.7488, 0.6166], ["O", "9b", 0.1943, 0.7831, 0.2892]], "relaxed_in": "r²SCAN+U (U = 1 eV on Pu)", "starting_structure": "a guess, made by putting other elements into another crystal's structure, and relaxing or resizing it with learned potentials"}, "ground_state": {"method": "r²SCAN+U", "program": "our DFT code", "energy_above_hull_meV_per_atom": 0, "magnetic_order": "ferromagnetic"}, "notes_on_the_results": {"notes": ["The basins leave out 12% of the cell, where the density is under 0.001 electrons per bohr³.", "The remaining notes are on the crystal's structure and ground state.", "The crystal's relaxation moved far from the starting structure.", "The ground state's moments on plutonium are the spins alone, without the orbital moments that spin–orbit coupling brings. The real moments on plutonium, and their order, may be quite different, or they may vanish."]}, "run_times": {"this_property": ["Our DFT code, r²SCAN+U single point with Bader charges (33 atoms, 98 k-points, spin-polarised): 5.7 min on 16 vCPUs (Intel Xeon)."]}}